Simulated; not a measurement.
{"series": "Adatoms on Ir(111) with a quarter monolayer of I", "what_changes": "the adatom", "about": "These values are gathered from the members' own records, and the series may have further members that aren't given here. A pair of members is compared in the methods that have both. The methods disagree on it if two put it in opposite orders, each by more than any stated margin, and it's otherwise too close to tell if one is within that margin. Signs are counted likewise. A percentage is null where the mean size is within the margin. Agreement between methods doesn't show that they're right.", "quantities": [{"quantity": "barrier for hopping, in the easiest direction, in eV", "methods_and_checks": ["Plane-wave PAW in the DFT code. Sites and paths were searched on a learned potential that was corrected to each member's first method, and were converged in every semilocal one, while any hybrid's values are single points. A barrier for hopping is the highest saddle on the lowest route that was found from the adatom's lowest site to a copy of it, less that site's energy. On flat faces, mostly of metals, r²SCAN+rVV10's barriers have a median error of 26% against 87 measurements, which misses our mark of 20%. No strained, capped, alloyed or partly covered metal was among them."], "members": [{"member": "Co", "note": "Its own record lists a doubt.", "r²SCAN+rVV10": 0.287}, {"member": "Mo", "note": "Its own record lists a doubt, and the adatom is only metastable on the surface. In PBEsol its slab has a lower, reconstructed top layer, from which any adsorption energy counts.", "r²SCAN+rVV10": 0.604, "PBEsol": 0.579}]}, {"quantity": "adsorption energy, in eV", "methods_and_checks": ["Plane-wave PAW in the DFT code. Sites and paths were searched on a learned potential that was corrected to each member's first method, and were converged in every semilocal one, while any hybrid's values are single points. An adsorption energy is from the clean slab and the free atom, and is negative where the atom binds. Against 26 measured adsorption energies of metal atoms, nearly all on metals, r²SCAN+rVV10's median error is 26% (0.53 eV; always guessing the measured median gives 15%), and it binds too strongly in 21. That misses our mark of 10%."], "members": [{"member": "Co", "note": "Its own record lists a doubt.", "r²SCAN+rVV10": -4.258, "PBEsol": -4.806, "RPBE": -3.609}, {"member": "Cu", "note": "Its own record lists a doubt, and the adatom is only metastable on the surface.", "r²SCAN+rVV10": -3.76, "PBEsol": -3.595, "RPBE": -2.799}, {"member": "Mo", "note": "Its own record lists a doubt, and the adatom is only metastable on the surface. In PBEsol its slab has a lower, reconstructed top layer, from which any adsorption energy counts.", "r²SCAN+rVV10": -5.335, "PBEsol": -6.177}, {"member": "Ru", "note": "Its own record lists a doubt, and the adatom is only metastable on the surface.", "r²SCAN+rVV10": -5.23, "PBEsol": -6.149, "RPBE": -4.738}, {"member": "W", "note": "Its own record lists a doubt, and the adatom is only metastable on the surface. A rearranged structure has an adsorption energy of -7.39 eV in r²SCAN+rVV10. In PBEsol its slab has a lower, reconstructed top layer, from which any adsorption energy counts.", "r²SCAN+rVV10": -7.201, "PBEsol": -7.764}, {"member": "Ir", "note": "Its own record lists a doubt, and the adatom is only metastable on the surface. In PBEsol its slab has a lower, reconstructed top layer, from which any adsorption energy counts.", "r²SCAN+rVV10": -5.955, "PBEsol": -6.651, "RPBE": -5.162}], "agreement": {"margin": 0.02, "all methods": {"on_each_member's_sign": {"agree": 6, "disagree": 0}, "on_each_pair's_order": {"agree": 15, "disagree": 0}}, "PBEsol against r²SCAN+rVV10": {"on_each_member's_sign": {"agree": 6, "disagree": 0}, "on_each_pair's_order": {"agree": 15, "disagree": 0}, "mean_difference": -0.567, "mean_absolute_difference_as_percent_of_the_mean_size": 11.8, "mean_absolute_difference_in_changes_between_members_as_percent_of_their_mean_size": 28.7}, "RPBE against r²SCAN+rVV10": {"on_each_member's_sign": {"agree": 4, "disagree": 0}, "on_each_pair's_order": {"agree": 6, "disagree": 0}, "mean_difference": 0.724, "mean_absolute_difference_as_percent_of_the_mean_size": 15.1, "mean_absolute_difference_in_changes_between_members_as_percent_of_their_mean_size": 20.5}}}]}